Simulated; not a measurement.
{"material": "amorphous SiO₂/largely crystalline HfO₂ with an oxide layer of 75% Sr and 25% Al", "family": "dipole layers between amorphous silica and largely crystalline hafnia", "design": {"dopant": "Al", "codopant": "Sr", "share": 75}, "added_cations_1e14_per_cm2": {"Al": 1.81, "Sr": 5.44}, "method": "Learned potentials made this structure. NEP89 quenched the two films, and PET-MAD relaxed them, and then, with every mass set to 25 u, melted the middle of the stack at 5000 K, held it at 3200 K for 4.5 ps, cooled it to 1400 K in 9 ps and then to 100 K, and relaxed it. r²SCAN at 500 eV (PAW, Γ point, dipole correction) then relaxed it for up to 12 steps, towards 0.12 eV/Å. Atoms tagged 0 stayed where the potentials put them, and those tagged 2 moved as one body. The undoped stacks' and crystalline oxides' values were calculated beforehand in the DFT code, with the same PAW files. A threshold shift is the vacuum step of a blank, which is the same stack with a layer of HfO₂, less this stack's.", "check_against_measurements": "This method missed its check: for six elements, differences between mean shifts were 0.32 V off, where 0.25 was allowed and predicting no change gives 0.44. That supports a large change's direction, and not its size. The other quantities are unchecked. Measured with Al alone, in other stacks: +40 mV for each 10¹⁴/cm² (Suarez-Segovia et al., IEEE Electron Device Letters), and +0.12 V for 0.56 nm of its oxide (Zheng et al., IEEE Transactions on Electron Devices, 2022). Measured with Sr alone, in other stacks: the most negative of five caps of unknown dose (Kirsch et al., Applied Physics Letters, 2008), whose shifts were 0.25 to 0.6 V in size (Sivasubramani et al., VLSI Symposium 2007).", "limits": "There is no silicon channel, gate metal or fixed charge, and the layer was put at the interface by hand. The potentials have no explicit long-range electrostatics. PET-MAD's energies favour large dipoles more than r²SCAN's do, so it probably exaggerates differences between layers. The slab's free faces can set its gap. The melt's height is fixed by an assumed volume for each oxide, which the added thickness mostly repeats.", "note": "This is one small glass. Its step scatters from glass to glass by 0.6 to 1.2 V, depending on the layer, so only the mean of many is a prediction. A state's shares are as the DFT code divides it among the atoms, and another division would give other shares.", "zero_of_the_shifts": "The blank only adds HfO₂ to HfO₂, which should shift nothing, yet its vacuum step lies 0.26 ± 0.05 V from that of the stack with no layer, for an unknown cause. So the zero of these shifts is unsure by about that much, and those from the blank were mostly more negative than the measured ones.", "threshold_shift_of_all_cells_V": {"mean": -0.864, "standard_error": 0.083, "cells": 128, "mean_from_the_stack_with_no_layer": -0.599}, "r2SCAN": {"vacuum_step_hafnia_less_silica_eV": -0.234, "slab_gap_eV": 3.174, "highest_filled_state_shares": {"Si": 0.0, "O": 0.94, "Hf": 0.06, "Sr": 0.0, "Al": 0.0}, "lowest_empty_state_shares": {"Si": 0.0, "O": 0.42, "Hf": 0.57, "Sr": 0.0, "Al": 0.0}, "threshold_shift_V": -0.926, "largest_force_left_eV_per_angstrom": 0.099, "dopants": {"Al": {"effective_coordination_number": 3.99, "oxygen_bond_angstrom": 1.781, "share_of_its_oxygens_on_Si": 0.25, "share_of_its_oxygens_on_Hf": 0.75}, "Sr": {"effective_coordination_number": 5.57, "oxygen_bond_angstrom": 2.562, "share_of_its_oxygens_on_Si": 0.45, "share_of_its_oxygens_on_Hf": 0.62}}, "Si_O_Si_bridges": 44, "oxygens_on_one_Si": 8, "O_O_bonds": 0}, "structure_from_the_learned_potentials": {"cell_angstrom": [10.5, 10.5, 29.0], "elements": "Si Si O O Si O Si O Si Si O O O O O O Si O O Si O O Si O O O O O Si O O O O Si O O Si Si O O Si O Si Si O O Si Si O O O O O O Si O O O O O O O Si O O Si O Si Si O O Si O O O O O O Hf O Hf O O O Hf O O O O O O O Hf O O Hf O O O Hf O Hf Hf Hf Hf O Hf O Hf Hf O Hf O O O O O Hf O O Hf Hf O O Hf Hf O O O O O O O O O Hf Hf O O O Hf O Hf Hf Sr O O Sr O O Sr Sr Sr O Sr O O Al O Al O", "tags": "01010000111000011101111001001111111001100001110001010110001110011110111022211112211121111122122211112122122121122121211221212111121112221121111211111111111111111", "positions_angstrom": [[4.026, 0.804, 6.05], [6.204, 2.153, 12.338], [7.85, 9.579, 5.204], [5.788, 7.482, 9.958], [6.425, 9.243, 5.961], [7.815, 1.216, 8.417], [9.622, 6.257, 5.879], [5.628, 2.714, 8.697], [4.767, 7.275, 11.262], [2.223, 2.668, 10.441], [3.195, 7.157, 10.761], [0.784, 2.546, 5.359], [5.471, 4.987, 5.41], [0.204, 5.222, 5.178], [9.85, 6.064, 7.498], [5.478, 5.102, 9.629], [6.952, 2.153, 9.452], [2.199, 10.06, 9.595], [6.724, 6.075, 7.471], [6.506, 6.238, 9.121], [1.266, 3.664, 11.251], [3.596, 3.534, 10.22], [0.388, 4.695, 12.2], [9.876, 7.841, 5.532], [8.093, 5.905, 5.369], [2.109, 9.356, 12.18], [2.8, 4.302, 5.298], [1.184, 4.244, 7.371], [8.744, 4.645, 10.288], [4.676, 1.671, 12.746], [1.612, 6.115, 9.12], [1.926, 2.086, 8.993], [7.214, 1.404, 13.322], [4.625, 3.926, 8.99], [6.214, 3.742, 12.483], [3.598, 0.368, 7.583], [8.024, 10.09, 8.327], [1.593, 6.984, 10.49], [5.206, 6.155, 12.345], [4.524, 2.376, 5.894], [1.084, 0.961, 5.662], [5.212, 10.276, 5.577], [9.383, 9.387, 5.773], [9.728, 9.068, 10.812], [0.84, 4.472, 13.695], [2.967, 7.574, 13.839], [1.238, 4.073, 5.76], [2.177, 0.593, 8.372], [4.113, 4.438, 7.551], [5.311, 1.219, 15.317], [6.049, 7.687, 5.563], [4.734, 8.717, 12.098], [2.629, 0.649, 5.181], [8.469, 9.434, 9.773], [4.144, 1.14, 14.202], [6.734, 9.429, 7.564], [9.28, 9.691, 7.379], [1.032, 0.646, 7.25], [6.459, 1.48, 10.846], [2.308, 1.392, 11.45], [7.939, 5.982, 9.852], [10.432, 10.447, 5.08], [4.257, 4.004, 5.993], [9.226, 8.486, 12.191], [7.872, 3.369, 9.921], [1.648, 10.44, 11.09], [0.037, 0.012, 11.019], [0.467, 5.274, 8.391], [3.407, 8.888, 13.089], [9.303, 4.658, 11.819], [3.669, 10.118, 14.096], [6.55, 6.152, 5.876], [5.556, 9.893, 23.108], [8.021, 8.474, 21.765], [3.006, 10.017, 23.221], [6.395, 3.205, 16.252], [1.014, 6.168, 11.782], [0.263, 1.297, 21.187], [7.926, 4.532, 16.399], [0.029, 10.045, 23.264], [9.857, 1.47, 22.911], [8.669, 10.488, 14.928], [0.196, 8.478, 21.147], [0.582, 4.508, 17.925], [9.624, 4.808, 22.778], [7.73, 10.027, 19.689], [7.639, 0.783, 17.219], [4.202, 6.118, 18.75], [5.198, 0.068, 18.962], [6.563, 6.789, 19.781], [3.117, 6.674, 23.149], [8.045, 4.622, 21.594], [4.412, 3.052, 16.298], [0.621, 3.133, 23.058], [8.49, 6.5, 23.239], [6.777, 10.078, 21.538], [6.416, 8.162, 14.907], [6.043, 8.552, 17.696], [5.519, 4.877, 21.128], [9.657, 10.224, 16.599], [5.585, 1.418, 21.302], [4.688, 8.075, 19.036], [4.26, 8.357, 22.659], [1.95, 3.129, 21.532], [7.445, 1.594, 15.379], [2.773, 8.384, 21.245], [1.662, 10.08, 21.615], [0.341, 4.737, 21.195], [4.312, 1.17, 22.912], [3.785, 1.407, 19.298], [9.053, 6.277, 16.544], [9.682, 8.149, 22.816], [0.43, 6.56, 23.12], [5.288, 8.661, 20.938], [2.851, 4.922, 21.304], [3.212, 1.308, 17.368], [5.838, 1.861, 23.92], [2.598, 4.731, 18.702], [8.479, 8.803, 17.464], [8.708, 3.08, 23.62], [6.986, 6.449, 21.721], [0.208, 6.482, 17.822], [8.096, 0.99, 22.19], [4.697, 4.599, 14.729], [4.38, 5.058, 22.813], [7.263, 7.444, 16.423], [4.647, 3.337, 18.566], [1.639, 6.411, 19.427], [6.269, 5.828, 17.126], [3.536, 3.134, 22.982], [0.34, 8.912, 18.305], [3.321, 8.611, 17.679], [7.367, 5.496, 14.675], [5.609, 6.886, 23.095], [2.79, 1.266, 21.39], [1.744, 6.584, 21.55], [6.048, 4.955, 19.012], [2.284, 10.432, 19.527], [6.068, 4.413, 23.6], [0.212, 1.138, 17.497], [1.979, 10.059, 17.526], [9.266, 6.796, 19.369], [9.279, 8.648, 19.483], [6.898, 2.927, 22.68], [3.334, 4.155, 12.914], [10.097, 4.465, 9.444], [3.092, 2.266, 14.724], [9.825, 2.802, 19.133], [0.46, 8.121, 10.2], [1.363, 6.784, 16.315], [7.208, 9.378, 13.089], [3.774, 6.716, 15.965], [0.56, 7.596, 14.221], [8.932, 2.95, 15.676], [0.92, 3.121, 15.821], [2.156, 2.943, 19.533], [7.782, 4.112, 18.457], [6.042, 5.114, 13.629], [0.89, 9.629, 15.803], [6.753, 10.148, 18.196], [2.965, 4.359, 16.77]]}, "structure_after_r2SCAN": {"cell_angstrom": [10.5, 10.5, 29.0], "elements": "Si Si O O Si O Si O Si Si O O O O O O Si O O Si O O Si O O O O O Si O O O O Si O O Si Si O O Si O Si Si O O Si Si O O O O O O Si O O O O O O O Si O O Si O Si Si O O Si O O O O O O Hf O Hf O O O Hf O O O O O O O Hf O O Hf O O O Hf O Hf Hf Hf Hf O Hf O Hf Hf O Hf O O O O O Hf O O Hf Hf O O Hf Hf O O O O O O O O O Hf Hf O O O Hf O Hf Hf Sr O O Sr O O Sr Sr Sr O Sr O O Al O Al O", "tags": "01010000111000011101111001001111111001100001110001010110001110011110111022211112211121111122122211112122122121122121211221212111121112221121111211111111111111111", "positions_angstrom": [[4.026, 0.804, 6.05], [6.272, 2.342, 12.25], [7.85, 9.579, 5.204], [5.774, 7.557, 9.843], [6.425, 9.243, 5.961], [7.815, 1.216, 8.417], [9.622, 6.257, 5.879], [5.628, 2.714, 8.697], [4.773, 7.427, 11.166], [2.236, 2.701, 10.454], [3.2, 7.248, 10.681], [0.784, 2.546, 5.359], [5.471, 4.987, 5.41], [0.204, 5.222, 5.178], [9.85, 6.064, 7.498], [5.488, 5.131, 9.614], [6.98, 2.19, 9.421], [2.211, 10.066, 9.595], [6.724, 6.075, 7.471], [6.506, 6.271, 9.108], [1.27, 3.691, 11.259], [3.592, 3.587, 10.209], [0.391, 4.761, 12.178], [9.876, 7.841, 5.532], [8.093, 5.905, 5.369], [2.084, 9.421, 12.18], [2.8, 4.302, 5.298], [1.184, 4.244, 7.371], [8.738, 4.692, 10.287], [4.74, 1.902, 12.642], [1.627, 6.146, 9.061], [1.946, 2.087, 9.006], [7.306, 1.647, 13.24], [4.642, 3.943, 8.992], [6.324, 3.936, 12.29], [3.598, 0.368, 7.583], [8.024, 10.09, 8.327], [1.606, 7.034, 10.416], [5.244, 6.326, 12.241], [4.524, 2.376, 5.894], [1.084, 0.961, 5.662], [5.212, 10.276, 5.577], [9.383, 9.387, 5.773], [9.75, 9.095, 10.776], [0.87, 4.615, 13.672], [3.076, 7.729, 13.774], [1.238, 4.073, 5.76], [2.177, 0.593, 8.372], [4.113, 4.438, 7.551], [5.404, 1.472, 15.196], [6.049, 7.687, 5.563], [4.732, 8.887, 11.957], [2.629, 0.649, 5.181], [8.458, 9.44, 9.771], [4.215, 1.377, 14.1], [6.734, 9.429, 7.564], [9.28, 9.691, 7.379], [1.032, 0.646, 7.25], [6.532, 1.538, 10.825], [2.32, 1.42, 11.448], [7.934, 6.034, 9.862], [10.432, 10.447, 5.08], [4.257, 4.004, 5.993], [9.288, 8.544, 12.179], [7.899, 3.428, 9.815], [1.643, 10.492, 11.073], [0.035, 0.052, 10.951], [0.467, 5.274, 8.391], [3.464, 9.059, 13.022], [9.304, 4.696, 11.814], [3.749, 10.342, 13.961], [6.55, 6.152, 5.876], [5.74, 10.249, 22.956], [8.205, 8.83, 21.614], [3.19, 10.373, 23.069], [6.533, 3.48, 16.108], [1.051, 6.208, 11.707], [0.447, 1.671, 21.04], [8.056, 4.822, 16.201], [0.213, 10.401, 23.112], [10.041, 1.826, 22.76], [8.781, 10.722, 14.825], [0.376, 8.816, 20.999], [0.723, 4.833, 17.809], [9.808, 5.164, 22.627], [7.856, 10.352, 19.541], [7.752, 1.068, 17.097], [4.355, 6.453, 18.59], [5.318, 0.382, 18.817], [6.724, 7.124, 19.619], [3.301, 7.03, 22.997], [8.229, 4.978, 21.443], [4.546, 3.334, 16.167], [0.805, 3.489, 22.906], [8.674, 6.856, 23.087], [6.961, 10.434, 21.386], [6.537, 8.398, 14.769], [6.133, 8.853, 17.56], [5.704, 5.21, 20.973], [9.766, 10.516, 16.517], [5.769, 1.774, 21.151], [4.793, 8.418, 18.922], [4.444, 8.713, 22.508], [2.134, 3.485, 21.38], [7.569, 1.865, 15.27], [2.957, 8.74, 21.094], [1.846, 10.436, 21.463], [0.522, 5.082, 21.046], [4.496, 1.526, 22.76], [3.928, 1.755, 19.151], [9.178, 6.606, 16.375], [9.866, 8.505, 22.664], [0.614, 6.916, 22.968], [5.476, 9.002, 20.796], [3.035, 5.278, 21.153], [3.319, 1.624, 17.233], [6.022, 2.217, 23.768], [2.738, 5.08, 18.549], [8.573, 9.102, 17.385], [8.892, 3.436, 23.468], [7.17, 6.805, 21.57], [0.328, 6.792, 17.709], [8.28, 1.346, 22.038], [4.833, 4.797, 14.582], [4.564, 5.414, 22.662], [7.388, 7.762, 16.322], [4.807, 3.649, 18.401], [1.795, 6.763, 19.28], [6.405, 6.128, 16.951], [3.72, 3.49, 22.831], [0.438, 9.231, 18.179], [3.44, 8.942, 17.552], [7.506, 5.674, 14.453], [5.793, 7.242, 22.944], [2.974, 1.622, 21.239], [1.928, 6.94, 21.399], [6.203, 5.291, 18.862], [2.421, 10.762, 19.398], [6.252, 4.769, 23.448], [0.308, 1.443, 17.413], [2.092, 10.37, 17.417], [9.409, 7.101, 19.277], [9.396, 8.952, 19.394], [7.082, 3.283, 22.529], [3.329, 4.524, 12.855], [10.114, 4.511, 9.474], [3.172, 2.512, 14.604], [9.94, 3.18, 19.053], [0.45, 8.146, 10.128], [1.525, 7.09, 16.242], [7.324, 9.641, 12.988], [3.949, 7.0, 15.883], [0.613, 7.854, 14.193], [9.065, 3.207, 15.553], [1.053, 3.311, 15.781], [2.332, 3.29, 19.383], [7.927, 4.448, 18.293], [6.156, 5.285, 13.461], [0.994, 9.946, 15.691], [6.868, 10.434, 18.063], [3.11, 4.663, 16.627]]}, "run_times": ["melt and quench of 2 cells with the learned potential PET-MAD, 64 runs (161 atoms): 2,512 to 5,317 s each on 4 vCPUs (AMD EPYC, Intel Xeon).", "r²SCAN relaxation, 128 runs (161 atoms): 124 to 1,238 s each on 16 vCPUs (AMD EPYC, Intel Xeon).", "HSE06 single point, 4 runs (161 atoms): 548 to 778 s each on 16 vCPUs (AMD EPYC, Intel Xeon)."]}